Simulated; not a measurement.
{"formula": "Mn3GeN", "space_group": "Pm-3m", "property": "magnetic ground state among collinear orders", "method": {"name": "r²SCAN", "program": "dft", "known_error": "On metals of V to Ni other than oxides and halides in our tests, it told rightly whether a magnet has a net moment or is an antiferromagnet in 82 of 96, made strong magnets' net moments 14% too large on average, and gave moments to 13 of 22 that have no magnetic order. Its competing phases and elements may have used any of our builds. Put on one zero, their energies agreed within 0.13 meV per atom in nine of ten, but about one magnetic run in fifty ended in another state."}, "notes": ["The moments are spins alone, and a site's is that within a sphere whose radius is about 0.4 of its atom's shortest bond.", "Moments that are too large can reverse the polarisation's sign, as they do in iron.", "In our tests r²SCAN made most magnetic metals' net moments too large, a few by over half. A weak moment can be several times too large, and even a large one may not be real.", "r²SCAN's large moments on Mn made several metals' volumes over 5% too large in our tests."], "caution": "Some of these results are doubtful; see the notes after them.", "structure": {"cell": {"a": 4.003}, "sites": [["Mn", "3c", 0, 0.5, 0.5], ["Ge", "1a", 0, 0, 0], ["N", "1b", 0.5, 0.5, 0.5]], "relaxed_in": "r²SCAN", "starting_structure": "a calculated one from the Open Quantum Materials Database"}, "values": {"magnetic_order": "ferrimagnetic", "kind_of_order_is_decided_in_this_method": true, "net_moment_μB_per_formula_unit": 3.61, "magnetisation_T": 0.66, "site_moments_μB": {"Mn": [3.19, -3.23], "Ge": -0.04}, "spin_polarisation_at_fermi_level_percent": -18, "list_of_orders": [{"order": "the ground state's order (spins opposed in 2/3 of the Mn–Mn pairs at 2.82 Å and none of the bridged Mn–Mn pairs at 3.99 Å)", "energy_meV_per_magnetic_atom": -191}, {"order": "spins opposed in half of the Mn–Mn pairs at 2.82 Å and all of the bridged Mn–Mn pairs at 3.99 Å", "energy_meV_per_magnetic_atom": -162}, {"order": "spins opposed in 2/3 of the Mn–Mn pairs at 2.82 Å and 1/3 of the bridged Mn–Mn pairs at 3.99 Å", "energy_meV_per_magnetic_atom": -117}, {"order": "parallel spins", "energy_meV_per_magnetic_atom": 0}]}, "measured": ["Measured on GeNMn3 (T4 tetragonal, I4/mcm): saturation moment per atom 0.158 μB (approximate, extrapolated to 0 K and infinite field)."], "ground_state": {"method": "r²SCAN", "program": "dft", "energy_above_hull_meV_per_atom": 29}, "notes_on_the_results": {"notes": ["By their coarse meshes of k-points, the list's energies can be several meV off.", "The polarisation is averaged over about 0.1 eV, and is negative since it favours the minority spin.", "The crystal lies 29 meV per atom above another structure of this formula, one built by analogy with a form of V₃GeN, in space group Cmcm.", "Spins are opposed in 2/3 of the Mn–Mn pairs at 2.83 Å and in none at 4.00 Å. The pairs that N bridges at over 140° are Mn–N–Mn at 4.00 Å (180°), all parallel.", "This is the lowest state found from five collinear starts. The list's distances and energies, per Mn, are from rougher runs with fewer k-points, on the structure relaxed from parallel spins. With the two compared states relaxed and with the full k-points, this state lies 192 meV per Mn below parallel spins. The list leaves out further states, from −31 up.", "By our own fit to the orders' energies, the Mn–Mn pairs at 2.82 Å favour opposed spins, yet this order has 1/3 of them parallel. So a non-collinear order, which this search leaves out, is likely to be lower.", "In its magnetic order, a distortion strains the crystal by up to 0.9%, which is averaged out in the structure that is given. Before that averaging, 2/3 of Mn has 2 N at 1.99 Å and 1/3 has 2 N at 2.02 Å."]}}